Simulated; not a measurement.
{"formula": "LaZn3As3", "space_group": "Pnma", "property": "point defect", "of": {"defect": "Zn vacancy", "site": ["Zn", "4c", 0.4339, 0.25, 0.9643]}, "method": {"name": "r²SCAN supercell at one k-point, searched from several starting structures in PBEsol, corrected for its size, and set against HSE06's band edges", "program": "VASP 6.6.1, with our DFT code for the band edges and the permittivity, and pydefect 0.10.1 for the correction"}, "notes": ["Charges from +2 to −2 were calculated, in a supercell of 84 atoms whose images lie 11.6 Å apart. There, at one mean-value k-point, away from Γ, VASP relaxed 30 defect structures with PBEsol, and then, with r²SCAN, the best at each charge that the defect held. A relaxation stops, often at its first step in the second functional, once it is predicted to gain under 4 meV more in the first or 8 meV in the second, and that gain is counted. One that runs out of steps may have up to 50 meV left. The size correction (after Kumagai and Oba) uses a static permittivity of 23 to 32 by axis, from our DFT code's perturbation theory with r²SCAN. That functional gives this crystal a direct gap of only 0.50 eV, so the permittivity is a rough one, from a coarse k-mesh that avoids the points of high symmetry. Of three sites it is on the one that is lowest at a charge of −2, by 0.08 and 0.37 eV in PBEsol. Its other charges were started only there, and on another site its levels may differ.", "At a charge of 0 or above, the vacancy's holes can bond the anions around it in many ways. So further starting structures brought those anions together, or moved one towards the empty site. The most promising new structures, if any, were also relaxed in r²SCAN, and count where it finds them clearly lower. A still lower one isn't ruled out. Much of the conduction-band bottom lies on La, whose 4f levels r²SCAN misplaces, so the defect's levels are less sure than usual."], "caution": "Some of these results are doubtful; see the notes after them.", "values": {"host_band_gap_eV": 0.44, "stable_charges": [0, -1, -2], "transition_levels": [{"charges": "0/-1", "above_valence_band_eV": 0.01, "below_conduction_band_eV": 0.44, "kind": "shallow acceptor"}, {"charges": "-1/-2", "above_valence_band_eV": 0.03, "below_conduction_band_eV": 0.42, "kind": "shallow acceptor"}], "formation_energy_with_fermi_level_at_valence_band_top_eV": {"0": 1.09, "-1": 1.09, "-2": 1.12}, "formation_energy_with_fermi_level_in_mid_gap_eV": 0.68, "growth_for_these_energies": {"favours_the_defect": "most", "chemical_potentials_from_elements_at_0_K_eV": {"Zn": -0.34}, "in_equilibrium_with": ["solid LaAs from the Materials Project", "solid ZnAs₂ from the Materials Project"]}, "opposite_growth": {"chemical_potentials_from_elements_at_0_K_eV": {"Zn": -0.01}, "in_equilibrium_with": ["solid Zn₃As₂ from the Materials Project", "solid LaZn₁₃ from the Materials Project"], "adds_to_formation_energy_eV": 0.34}}, "structure": {"cell": {"a": 12.613, "b": 4.1, "c": 11.563}, "sites": [["La", "4c", 0.1622, 0.25, 0.0602], ["Zn", "4c", 0.0511, 0.25, 0.7655], ["Zn", "4c", 0.2211, 0.25, 0.3485], ["Zn", "4c", 0.4339, 0.25, 0.9643], ["As", "4c", 0.138, 0.25, 0.5664], ["As", "4c", 0.3543, 0.25, 0.7634], ["As", "4c", 0.4139, 0.25, 0.382]], "relaxed_in": "r²SCAN", "starting_structure": "a measured one from the Crystallography Open Database"}, "ground_state": {"method": "r²SCAN", "program": "our DFT code", "energy_above_hull_meV_per_atom": 0, "magnetic_order": "none"}, "notes_on_the_results": {"notes": ["Aligned by the mean electrostatic potential, HSE06's valence-band top lies 0.08 eV below r²SCAN's, and its conduction-band bottom 0.02 eV above r²SCAN's, whose gap is 0.35 eV with the supercell's settings. Unless it is said below, a deep level stays put while those edges move, so its depth changes by that edge's shift.", "The level (0/−1) is shallow: no deeper state of its hole was found by a search that began in PBEsol, and a hydrogen-like model with a calculated band mass of 0.4 free-electron masses binds it by under 0.01 eV. The level (−1/−2) is shallow: no deeper state of its hole was found by a search that began in PBEsol, and a hydrogen-like model with a calculated band mass of 0.4 free-electron masses binds it by roughly 0.027 eV.", "At a charge of −2, its 4 nearest As (at first 2.53 to 2.60 Å away) move about 0.05 Å outwards, and its 3 nearest Zn (at first 2.77 to 3.04 Å away) move about 0.2 Å inwards.", "At a charge of 0 it or the atoms near it can rearrange, but the best such structure that was found misses being stable by 0.43 eV where it comes nearest: its 4 nearest As (at first 2.53 to 2.60 Å away) move by up to 0.2 Å outwards and 0.7 Å inwards, and its 3 nearest Zn (at first 2.77 to 3.04 Å away) move about 0.15 Å inwards, and two As have formed a bond of 2.61 Å.", "With the Fermi level at the valence-band top, the formation energy is 2.15 eV at a charge of +2 and 2.01 eV at +1. By these runs those charges are never stable, and in a larger cell the defect may not keep them.", "Another form of this crystal is 3 meV per atom lower, so this one may be unstable to a distortion that this supercell can't hold.", "The remaining notes are on the crystal's structure and ground state.", "In r²SCAN, a gap as narrow as this crystal's is often half the real one, or less."], "on_the_method": {"known_error": "This sort of defect wasn't checked systematically, but donors' levels deeper than 0.1 eV were 0.4 eV from measured ones on average, and anion vacancies' 0.6 eV; formation energies were 0.5 eV off for Schottky and Frenkel pairs, nearly all in halides, and a like calculation of neutral oxygen vacancies was 0.8 eV off."}}, "run_times": {"this_property": ["Our DFT code, r²SCAN single point (28 atoms, 20 k-points): 16 s on 4 vCPUs (Intel Xeon 6975P-C).", "Our DFT code, HSE06 single point with band energies (28 atoms, 24 k-points, bands at 1 k-point): 7.1 min on 32 vCPUs (Intel Xeon).", "Our DFT code, r²SCAN single point with band energies (28 atoms, 32 k-points, bands at 4 k-points): 42 s on 4 vCPUs (Intel Xeon).", "Our DFT code, r²SCAN DFPT permittivity and Born charges with their ground state (28 atoms, 12 k-points): 12 min on 16 vCPUs (Intel Xeon).", "Our DFT code, r²SCAN DFPT Γ-point phonons with their ground state (28 atoms, 12 k-points): 39 min on 16 vCPUs (Intel Xeon).", "pydefect, finite-size charge corrections, 24 runs: 2 to 3 s each on 4 vCPUs, summing to 53 s.", "Its runs, timed or not, include those on the perfect crystal, and any on an element, but not those behind its hull of competing phases."]}}